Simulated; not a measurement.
{"formula": "Ca2Rh2O7", "space_group": "Fd-3m", "property": "relaxed structure and formation energy", "method": {"name": "r²SCAN", "program": "dft", "known_error": "On oxides and halides in our tests, it missed measured formation enthalpies by 0.07 eV per atom and volumes by 1% on average. Its competing phases and elements may have used any of our builds. Put on one zero, their energies agreed within 0.13 meV per atom in nine of ten, but about one magnetic run in fifty ended in another state."}, "notes": ["A learned potential took the relaxation's first steps, and DFT finished it. No distortion of lower symmetry was looked for, except any that an order of spins or orbitals brings, so the crystal may be unstable against one.", "The hull is built from a list of measured and predicted phases of these elements, in the same method. Most of those were relaxed by a learned potential and then loosely by DFT, which in a few left the potential's cell as it was.", "In our tests the cohesive energies of 22 transition metals missed by 0.4 eV per atom on average, and a compound carries its elements' errors in proportion.", "The states at the Fermi level are averaged over about 0.1 eV.", "A label such as O1 counts that element's sites, in the structure's order.", "The formation energy is relative to fcc Ca, fcc Rh and O₂ molecules.", "Our list of phases has no other structure of this formula, so none was compared.", "Without a U, r²SCAN can turn an insulating oxide or halide with moments into a metal.", "The calculation leaves out spin–orbit coupling, which is strong on Rh, and can change or remove the moments, and with them the order and any gap.", "r²SCAN can give a metal moments that are too large, or that the real one lacks, and can choose the wrong order."], "caution": "Some of these results are doubtful; see the notes after them.", "structure": {"origin_choice": 2, "cell": {"a": 10.176}, "sites": [["Ca", "16c", 0, 0, 0], ["Rh", "16d", 0.5, 0.5, 0.5], ["O", "8a", 0.125, 0.125, 0.125], ["O", "48f", 0.4265, 0.125, 0.125]], "relaxed_in": "r²SCAN", "before_relaxation": {"source": "a calculated one from the Alexandria database", "space_group": "Fd-3m", "origin_choice": 2, "cell": {"a": 10.288}, "sites": [["Ca", "16c", 0, 0, 0], ["Rh", "16d", 0.5, 0.5, 0.5], ["O", "8a", 0.125, 0.125, 0.125], ["O", "48f", 0.4254, 0.125, 0.125]]}}, "values": {"formation_energy_eV_per_atom": -1.695, "energy_above_hull_meV_per_atom": 52, "cohesive_energy_eV_per_atom": 4.87, "band_gap_eV": 0.0, "states_at_fermi_level_per_eV_per_atom": 0.47, "unenhanced_sommerfeld_coefficient_mJ_per_K2_per_mol_of_atoms": 1.11, "density_g_per_cm3": 5.02, "volume_Å3_per_atom": 11.97, "magnetic_order": "ferromagnetic", "kind_of_order_is_decided_in_this_method": true, "net_moment_μB_per_formula_unit": 4.0, "dimensions_of_bonding": 3, "is_polar": false, "nearest_neighbours_Å": {"Rh–O": 1.95, "Ca–O": 2.2}, "neighbours": {"Ca": "8 O (2 at 2.20 and 6 at 2.54 Å, the nearest two 180° apart)", "Rh": "6 O at 1.95 Å [RhO₆ octahedron, angles 86 to 94°]", "O1": "4 Ca at 2.20 Å", "O2": "2 Rh at 1.95 Å (135° apart) and 2 Ca at 2.54 Å"}, "shortest_distances_of_other_pairs_Å": {"Ca–Ca": 3.6, "Ca–Rh": 3.6, "Rh–Rh": 3.6}, "lowest_mixture_of_other_formulas": [{"formula": "CaRhO3", "space_group": "Cmcm", "share_of_atoms": 0.909, "formation_energy_eV_per_atom": -1.919, "structure_is_from": "the Materials Project"}, {"formula": "O2", "space_group": "C2/m", "share_of_atoms": 0.091, "formation_energy_eV_per_atom": -0.028, "structure_is_from": "the Materials Project"}], "energy_above_that_mixture_meV_per_atom": 52}, "notes_on_the_results": {"notes": ["Through its 8 O, Ca shares edges with 6 Ca and 6 Rh. Through its 6 O, Rh shares edges with 6 Ca, and corners with 6 Rh (Rh–O–Rh 135°).", "The relaxed crystal is itself among the listed phases, one from Alexandria.", "The Rh ions lie on a symmetry axis and, by a rough count from the net moment, may have their d level partly filled. Uniform strains that split it led to no clearly lower state, but no run started from a Jahn–Teller distortion that alternates from ion to ion. So r²SCAN could have missed a gap that needs such a distortion, or an order of the orbitals or charges."]}, "run_times": {"relaxation_and_ground_state": ["The learned potential PET-MAD, first guess at the structure, which DFT may not use (22 atoms): 14 s on 4 vCPUs (Intel Xeon).", "r²SCAN single point, 11 runs (22 atoms): from 14 s (5×5×5 k-mesh, light settings) to 50 s (4×4×4 k-mesh, spin-polarised, light settings) on 4 vCPUs (AMD EPYC), summing to 4.8 min.", "r²SCAN single point, 10 runs (spin-polarised): from 10 s (22 atoms, 7×7×7 k-mesh) to 1.8 min (44 atoms, 256 k-points) on 16 vCPUs, summing to 5.9 min.", "r²SCAN relaxation, 3 runs (spin-polarised): from 26 s (22 atoms, 6×6×6 k-mesh, 5 steps) to 2.1 min (44 atoms, 108 k-points, 8 steps) on 16 vCPUs, summing to 3.2 min.", "r²SCAN single point with band energies, 2 runs (22 atoms, 8×8×8 k-mesh, spin-polarised): 21 s (bands at 47 k-points) and 21 s (bands at 11 k-points) on 16 vCPUs.", "Together these used 3.0 vCPU-hours."]}}